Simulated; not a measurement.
{"formula": "Pm6CrSi2S14", "space_group": "P1", "property": "relaxed structure and formation energy", "method": {"name": "r²SCAN", "program": "our DFT code", "known_error": "On compounds of trivalent lanthanides with 4f in the core in our tests, it missed measured volumes by 1.5% and five formation enthalpies by 0.1 eV per atom on average. Its competing phases and elements may have used any of our builds. Put on one zero, their energies agreed within 0.13 meV per atom in nine of ten, but about one magnetic run in fifty ended in another state."}, "notes": ["A learned potential took the relaxation's first steps, and DFT finished it. No distortion of lower symmetry was looked for, except any that an order of spins or orbitals brings, so the crystal may be unstable against one.", "The hull is built from a list of measured and predicted phases of these elements, in the same method. Most of those were relaxed by a learned potential and then loosely by DFT, which in a few left the potential's cell as it was.", "The density takes Pm's mass number as 145.", "A label such as Pm1 counts that element's sites, in the structure's order.", "Pm is calculated as trivalent, with its 4f electrons held in the core, so their moment and levels are left out. Its PAW file is pslibrary's, regenerated with an added f projector that was set by agreement with VASP.", "Holding 4f in the core leaves false steps in formation energy from one lanthanide to the next. The energy above the hull mostly cancels these steps. A frozen 4f shell overstates the lanthanides' contraction. In our r²SCAN tests against measured cells, insulators' volumes were typically 2% too large with Pr or Nd and 1 to 2% too small with Dy to Tm, against 0.5% too large with Y, La or Lu.", "Promethium has no stable isotope, so this crystal is radioactive.", "Its gap is called direct or indirect in the zone of the magnetic cell, which is twice as large as the crystal's primitive cell and folds its bands.", "r²SCAN can choose the wrong magnetic order, or give one to a crystal that really has none."], "caution": "Some of these results are doubtful; see the notes after them.", "values": {"formation_energy_eV_per_atom": -1.888, "energy_above_hull_meV_per_atom": 0, "band_gap_eV": 0.52, "gap_is_direct": false, "least_direct_gap_eV": 0.56, "density_g_per_cm3": 4.68, "volume_Å3_per_atom": 22.0, "magnetic_order_without_4f_moments": "antiferromagnetic", "kind_of_order_is_decided_in_this_method": true, "net_moment_without_4f_moments_μB_per_formula_unit": 0.0, "dimensions_of_bonding": 3, "is_polar": true, "nearest_neighbours_Å": {"Si–S": 2.09, "Cr–S": 2.48, "Pm–S": 2.79}, "neighbours": {"Pm1, Pm2, Pm3 and Pm6": "8 S at 2.79 to 3.10 Å", "Pm4 and Pm5": "8 S at 2.79 to 3.20 Å and 1 Cr at 3.43 Å", "Cr": "6 S at 2.48 to 2.75 Å and 6 Pm at 3.43 to 3.59 Å [CrS₆ octahedron, uneven bonds, angles 84 to 96°]", "Si1 and Si2": "4 S at 2.09 to 2.14 Å [SiS₄ tetrahedron, angles 105 to 113°]", "S1, S2, S3, S4, S8, S9, S10 and S11": "1 Si at 2.09 to 2.14 Å and 3 Pm at 2.85 to 3.06 Å", "S5, S6, S7, S12, S13 and S14": "1 Cr at 2.48 to 2.75 Å and 4 Pm at 2.79 to 3.20 Å"}, "shortest_distances_of_other_pairs_Å": {"Pm–Si": 3.63}, "lowest_mixture_of_other_formulas": [{"formula": "Pm2SiS5", "space_group": "P2_1/c", "share_of_atoms": 0.632, "formation_energy_eV_per_atom": -1.808, "structure_is_by_analogy": true}, {"formula": "PmCrS3", "space_group": "Pnma", "share_of_atoms": 0.198, "formation_energy_eV_per_atom": -1.73, "structure_is_by_analogy": true}, {"formula": "Pm2S3", "space_group": "Pnma", "share_of_atoms": 0.158, "formation_energy_eV_per_atom": -2.397, "structure_is_by_analogy": true}, {"formula": "CrSi2", "space_group": "I4/mmm", "share_of_atoms": 0.012, "formation_energy_eV_per_atom": -0.267, "structure_is_from": "the Materials Project"}], "energy_above_that_mixture_meV_per_atom": -20}, "structure": {"cell": {"a": 5.702, "b": 10.033, "c": 10.146, "alpha": 119.33, "beta": 90.39, "gamma": 90.04}, "sites": [["Pm", "1a", 0, 0, 0], ["Pm", "1a", 0.0006, 0.4114, 0.5132], ["Pm", "1a", 0.0037, 0.8878, 0.4069], ["Pm", "1a", 0.495, 0.1224, 0.7642], ["Pm", "1a", 0.4969, 0.6447, 0.8702], ["Pm", "1a", 0.4993, 0.5303, 0.2756], ["Cr", "1a", 0.7325, 0.7662, 0.6364], ["Si", "1a", 0.0821, 0.4348, 0.9702], ["Si", "1a", 0.5897, 0.0979, 0.3059], ["S", "1a", 0.2224, 0.1005, 0.3085], ["S", "1a", 0.2245, 0.3573, 0.7501], ["S", "1a", 0.227, 0.2868, 0.0443], ["S", "1a", 0.2274, 0.657, 0.1121], ["S", "1a", 0.4824, 0.9357, 0.8971], ["S", "1a", 0.5001, 0.8464, 0.4801], ["S", "1a", 0.5014, 0.5268, 0.5554], ["S", "1a", 0.7152, 0.4319, 0.9682], ["S", "1a", 0.7322, 0.2442, 0.2292], ["S", "1a", 0.732, 0.8759, 0.1645], ["S", "1a", 0.7334, 0.1759, 0.5262], ["S", "1a", 0.9643, 0.0047, 0.724], ["S", "1a", 0.965, 0.6829, 0.7925], ["S", "1a", 0.9827, 0.5977, 0.3792]], "relaxed_in": "r²SCAN", "before_relaxation": {"source": "a guess, made by putting other elements into another crystal's structure, and relaxing or resizing it with learned potentials", "space_group": "P3", "cell": {"a": 10.109, "c": 5.668}, "sites": [["Pm", "3d", 0.1233, 0.3563, 0], ["Pm", "3d", 0.3578, 0.2347, 0.4994], ["Cr", "1a", 0, 0, 0.2645], ["Si", "1b", "1/3", "2/3", 0.4116], ["Si", "1c", "2/3", "1/3", 0.9166], ["S", "1b", "1/3", "2/3", 0.7819], ["S", "1c", "2/3", "1/3", 0.2867], ["S", "3d", 0.0792, 0.2373, 0.4934], ["S", "3d", 0.1107, 0.5889, 0.267], ["S", "3d", 0.2373, 0.1545, 0.0313], ["S", "3d", 0.5198, 0.1109, 0.7714]]}}, "notes_on_the_results": {"notes": ["The crystal's relaxation began in space group P3 with 23 atoms in the primitive cell, and didn't keep that symmetry.", "Through its 8 S, each Pm shares faces with 2 Pm and 1 Cr, edges with 4 Pm and 1 Si, and corners with 6 Pm, 1 Cr and 2 Si. Through its 6 S, Cr shares faces with 6 Pm, and corners with 6 Pm. Through its 4 S, each Si shares edges with 3 Pm, and corners with 6 Pm.", "The formation energy is relative to double hcp Pm, antiferromagnetic bcc Cr, diamond Si and orthorhombic S₈.", "The CrSi₂ in the mixture lies 21 meV per atom below a measured form, which is in space group P6_422 (COD 1532201).", "Another structure of this formula, one built by analogy with a form of La₆CrSi₂S₁₄, in space group P3, lies 1 meV per atom above the crystal, which counts as a tie, and has nearly the same volume.", "The starting structure's symmetry leaves electrons in a partly filled degenerate level, so strains that split it were tried too, and led to this state.", "Without a U, the gap in r²SCAN of a compound with moments on an open d shell can be several times too narrow."]}, "run_times": {"relaxation_and_ground_state": ["The learned potential PET-OMat, first guess at the structure, which DFT may not use (23 atoms): 5 s on 4 vCPUs (AMD EPYC).", "Our DFT code, r²SCAN single point (23 atoms, 24 k-points, spin-polarised): 31 s on 4 vCPUs (Intel Xeon).", "Our DFT code, r²SCAN single point, 22 runs (spin-polarised): from 12 s (23 atoms, 48 k-points, light settings) to 3.6 min (46 atoms, 48 k-points) on 16 vCPUs, summing to 20 min.", "Our DFT code, r²SCAN relaxation, 3 runs (spin-polarised): from 51 s (23 atoms, 112 k-points, 6 steps) to 2.8 min (23 atoms, 45 k-points, 11 steps) on 16 vCPUs, summing to 5.1 min.", "Our DFT code, r²SCAN single point with band energies, 3 runs (46 atoms, 48 k-points, spin-polarised): from 70 s (bands at 15 k-points) to 11 min (bands at 63 k-points) on 16 vCPUs, summing to 15 min.", "Together these used 11 vCPU-hours."]}}